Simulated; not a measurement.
{"formula": "Rb2YScTe4", "space_group": "P2/m", "property": "point defect", "of": {"defect": "Rb on Y's site"}, "method": {"name": "HSE06 supercell at one k-point, with the atoms held where r²SCAN+rVV10 left them after a search in PBEsol, and corrected for its size", "program": "VASP 6.6.1, with our DFT code for the band gap and the permittivities, and pydefect 0.10.1 for the correction", "known_error": "This sort of defect wasn't checked systematically, but donors' levels deeper than 0.1 eV were 0.3 eV from measured ones on average, and anion vacancies' 0.5 eV; it binds localised holes less deeply than our study in r²SCAN, by up to 2 eV in the widest gaps."}, "notes": ["Charges from 0 to −2 were calculated, in a supercell of 48 atoms whose images lie 9.8 Å apart. There, at one mean-value k-point, away from Γ, VASP relaxed eight defect structures with PBEsol, and then, with r²SCAN+rVV10, the best at each charge that the defect held. A relaxation stops, often at its first step in the second functional, once it is predicted to gain under 4 meV more in the first or 8 meV in the second, and that gain is counted. One that runs out of steps may have up to 50 meV left. The size correction (after Kumagai and Oba) uses a static permittivity of 7.7 to 15.2 by axis.", "Only the nearest neighbours are listed, so longer bonds may be left out.", "The remaining notes are on the crystal's structure and ground state.", "The gap in r²SCAN+rVV10 is typically 20 to 30% too narrow, by our tests.", "With spin–orbit coupling a gap in r²SCAN+rVV10 is usually too narrow, so it needn't be nearer the real one than the gap without."], "caution": "Some of these results are doubtful; see the notes after them.", "values": {"host_band_gap_eV": 1.76, "stable_charges": null, "transition_levels": [{"charges": "0/-1", "above_valence_band_eV": null, "below_conduction_band_eV": null}, {"charges": "-1/-2", "above_valence_band_eV": null, "below_conduction_band_eV": null}]}, "structure": {"cell": {"a": 7.622, "b": 4.396, "c": 8.789, "beta": 106.77}, "sites": [["Rb", "1a", 0, 0, 0], ["Rb", "1e", 0.5, 0.5, 0], ["Y", "1f", 0, 0.5, 0.5], ["Sc", "1g", 0.5, 0, 0.5], ["Te", "2m", 0.2433, 0, 0.6993], ["Te", "2n", 0.2786, 0.5, 0.306]], "relaxed_in": "r²SCAN+rVV10", "starting_structure": "a calculated one from the Alexandria database"}, "ground_state": {"method": "r²SCAN+rVV10", "program": "our DFT code", "energy_above_hull_meV_per_atom": 8, "magnetic_order": "none"}, "notes_on_the_results": {"notes": ["VASP then ran HSE06 on two of the defect's structures and on the perfect cell, with the atoms held. Those are the states that were stable in r²SCAN or might become so, and the hybrid hasn't tested any other charge. The valence-band top is the perfect cell's highest level, moved by r²SCAN's step from its k-point to the true top, and the gap of 1.8 eV is HSE06's by our DFT code. These values leave out spin–orbit coupling, which narrows the ground state's gap by 0.29 eV.", "As the Fermi level rises through the gap, the defect's charge seems to go from 0 to −1, then −2. (0/−1) isn't settled: at a charge of 0, a further hole may well be held like the one before it, but this method can't show by how much. (−1/−2) isn't settled: at a charge of −1, the study in r²SCAN, with self-interaction taken out, traps its hole, and the hybrid binds it less than that study does, and by under 0.6 eV if at all, on a structure from that study. It isn't known whether the defect can turn positive.", "Counting from the valence-band top, the study from r²SCAN+rVV10's energies, in the same gap, has (0/−1) not settled; (−1/−2) at 0.32 eV. That study's energy at a charge of −1 isn't plain r²SCAN's, whose self-interaction tends to spread a carrier. The trapped hole's energy is taken from its orbital, as calculated in the same structure without that carrier.", "At a charge of −2, it has 6 Te at 3.30 to 3.34 Å, where Y had 6 Te at 3.08 Å.", "With self-interaction taken out, the study in r²SCAN traps a hole 0.32 eV from the valence-band top, at a charge of −1. Methods can differ by half an eV or more on such a carrier, even on one structure.", "These further numbers aren't settled. A state at a charge of −1 isn't counted, since a carrier is bound less than in r²SCAN with its self-interaction taken out. If it is counted, then by HSE06's own states, at −1 and −2, (−1/−2) lies 0.17 eV above the valence-band top. The energy of so spread a hole depends on the cell. At its one k-point, the perfect crystal's highest filled level lies 0.15 eV below the valence-band top, and the hole gains up to 0.08 eV by exchange with itself."]}, "run_times": {"this_property": ["Our DFT code, r²SCAN single point, 2 runs (8 atoms): 12 s (36 k-points) and 16 s (140 k-points) on 4 vCPUs (Intel Xeon).", "Our DFT code, r²SCAN single point with band energies (8 atoms, 36 k-points, bands at 96 k-points): 5 s on 16 vCPUs (AMD EPYC).", "Our DFT code, r²SCAN single point with band energies, 2 runs (8 atoms): 12 s (36 k-points, bands at 21 k-points) and 15 s (72 k-points, bands at 4 k-points) on 4 vCPUs (Intel Xeon).", "Our DFT code, HSE06 single point with band energies (8 atoms, 48 k-points, bands at 2 k-points): 2.4 min on 16 vCPUs (Intel Xeon).", "Our DFT code, r²SCAN DFPT Γ-point phonons, permittivity and Born charges with their ground state (8 atoms, 80 k-points, further k-points of its own for the field's response): 43 s on 16 vCPUs (AMD EPYC).", "pydefect, finite-size charge corrections, 12 runs: 2 to 8 s each on 4 vCPUs (AMD EPYC), summing to 43 s.", "Its runs, timed or not, include those on the perfect crystal, and the semilocal search for the defect's structures."]}}